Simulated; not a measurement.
{"formula": "Fe5Co6Ga", "space_group": "Immm", "property": "plasma frequency and Fermi velocity", "method": {"name": "r²SCAN", "program": "The DFT code and BoltzTraP2 26.3.1", "known_error": "In our tests on 28 metals, its plasma frequencies missed the measured ones by 13% in the median and were mostly too high, most of all in the magnets Fe and FeSn, at 1.7 and 2.6 times the measured."}, "notes": ["BoltzTraP2 interpolated the bands from 1734 irreducible k-points. The sums over the Fermi surface are at 300 K, without spin–orbit coupling. The plasma frequency is Drude's, unscreened. All electrons are taken to have one mean free path λ, which isn't calculated. Correlations that make electrons heavier are left out.", "These are the figures of the magnetic order that is given, and can change much with that order.", "The remaining notes are on the crystal's structure and ground state.", "r²SCAN can give a metal moments that are too large, or that the real one lacks, and can choose the wrong order."], "values": {"plasma_frequency_eV": 5.82, "rms_fermi_velocity_1e5_m_per_s": 9.1, "resistivity_times_mean_free_path_1e-16_ohm_m2": 14.3, "lowest_plasma_frequency_eV": 5.7, "highest_plasma_frequency_eV": 5.92, "resistivity_times_mean_free_path_along_best_axis_1e-16_ohm_m2": 13.6, "resistivity_times_mean_free_path_along_worst_axis_1e-16_ohm_m2": 15.3, "spin_polarisation_of_current_percent": 96}, "structure": {"cell": {"a": 4.017, "b": 5.682, "c": 12.067}, "sites": [["Fe", "2a", 0, 0, 0], ["Fe", "4i", 0, 0, 0.3347], ["Fe", "4j", 0.5, 0, 0.167], ["Co", "4h", 0, 0.257, 0.5], ["Co", "8l", 0, 0.2463, 0.1693], ["Ga", "2d", 0.5, 0, 0.5]], "relaxed_in": "r²SCAN", "starting_structure": "a calculated one from the Alexandria database"}, "ground_state": {"method": "r²SCAN", "program": "dft", "energy_above_hull_meV_per_atom": 0, "magnetic_order": "ferromagnetic"}, "notes_on_the_results": {"notes": ["The plasma frequency is 5.92 eV along a, 5.83 along b and 5.70 along c, with a root mean square of 5.82.", "The resistivity times λ is 13.6 × 10⁻¹⁶ Ω m² along a, 14.1 along b and 15.3 along c, with a harmonic mean of 14.3.", "The mean plasma frequency is 5.75 eV for the majority spin and 0.86 eV for the minority spin, which add in squares. In these sums the two spins have 0.14 and 0.04 states per eV and atom, with root-mean-square velocities of 10.1 and 2.96 × 10⁵ m/s. With one relaxation time, the current's spin polarisation is 96%, in favour of the majority spin."]}, "run_times": {"this_property": ["r²SCAN single point with band energies, 13 runs (12 atoms, 576 k-points, spin-polarised): from 22 s (bands at 98 k-points) to 54 s (bands at 289 k-points) on 16 vCPUs (AMD EPYC), summing to 8.8 min.", "BoltzTraP2, band interpolation and Boltzmann transport, 4 runs (12 atoms): from 26 s (13 bands, 249 irreducible k-points) to 51 s (13 bands, 1,734 irreducible k-points) on 4 vCPUs (Intel Xeon), summing to 2.3 min.", "Together these used 2.5 vCPU-hours."]}}